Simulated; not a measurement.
{"formula": "CaGeF6", "space_group": "P312", "property": "orbital make-up of the electronic states", "method": {"name": "r²SCAN, with Löwdin's projections of the states", "program": "our DFT code", "known_error": "In our tests on 61 crystals, our DFT code and VASP agreed within 0.05 eV on a centre and 1 point on a share nine times in ten, but another choice of orbitals often changes a share by 10 to 60% of itself, and typically moves a centre by 0.1 eV, or by 0.3 for an early metal's d and 0.7 for a metal's p."}, "notes": ["Our DFT code projects the states on free atoms' orbitals, made orthogonal by Löwdin's method, and our own script averages over energy, so counts and shares are approximate.", "A shell's centre is the mean energy of the middle 80% of its filled states, over all its element's atoms, and its marks are the means around their 10% and 90% points. Its count includes its share of the bonds, so a formally empty shell has one too.", "What a shell has below the lowest energy that is counted, as in the 2s bands of N, O and F, is left out, so its count can be short.", "Energies are from the valence-band top, and states are counted down to −12 eV, or −17 for Ge 4s. A shell may have gaps between its marks, so its centre is a mean and needn't be a level. Weight in a distant band can pull a mark far out, and the centre too.", "The shares of the highest filled and the lowest empty state are means over any states that are degenerate with them. Those within 0.3 eV can differ, since a flatter band nearby can outweigh that state.", "The empty d shell of Ca is projected on for the shares, and not for the counts.", "The d shell of Ca is wide enough to take in part of the neighbours' states, so its weight in the filled states can be too high.", "The remaining notes are on the crystal's structure and ground state.", "The gap of a halide in r²SCAN is typically 25 to 35% too narrow, by our tests."], "caution": "Some of these results are doubtful; see the notes after them.", "values": {"filled_shells": {"Ge 4s": {"electrons_per_atom": 0.5, "centre_eV": -6.18, "lower_mark_eV": -6.2, "upper_mark_eV": -6.1}, "Ge 4p": {"electrons_per_atom": 0.7, "centre_eV": -3.46, "lower_mark_eV": -3.6, "upper_mark_eV": -2.6}, "F 2p": {"electrons_per_atom": 5.6, "centre_eV": -1.31, "lower_mark_eV": -3.7, "upper_mark_eV": -0.1}}, "shares_within_0.3_eV_of_the_valence_band_top_percent": {"F 2p": 99, "Ca 3d": 1}, "shares_within_0.3_eV_of_the_conduction_band_bottom_percent": {"Ge 4s": 31, "F 2p": 15, "Ca 3d": 1, "the rest": 53}, "shares_of_the_highest_filled_state_percent": {"F 2p": 99, "Ca 3d": 1}, "shares_of_the_lowest_empty_state_percent": {"Ge 4s": 29, "F 2p": 13, "Ca 3d": 1, "the rest": 57}}, "structure": {"cell": {"a": 5.081, "c": 4.849}, "sites": [["Ca", "1a", 0, 0, 0], ["Ge", "1d", "1/3", "2/3", 0.5], ["F", "6l", 0.0474, 0.3768, 0.2833]], "relaxed_in": "r²SCAN", "starting_structure": "a calculated one from the Alexandria database"}, "ground_state": {"method": "r²SCAN", "program": "our DFT code", "energy_above_hull_meV_per_atom": 7, "magnetic_order": "none"}, "notes_on_the_results": {"notes": ["The rest of the states lies in shells that aren't named, such as most elements' outer s, or in no orbital, as between the atoms. At the conduction-band bottom it is so large that the named shells are a poor description. Most metals' empty p shells aren't projected on, so their neighbours' counts and shares take in part of that weight.", "The remaining notes are on the crystal's structure and ground state.", "The crystal lies 7 meV per atom above another structure of this formula, one built by analogy with a form of CaSnF₆, in space group R-3."]}, "run_times": {"this_property": ["Our DFT code, r²SCAN single point with density of states, 2 runs (8 atoms, 180 k-points, 2,028-point k-mesh for the density of states): 13 s each on 16 vCPUs (AMD EPYC).", "Of these, the runs added for the analysis of the shells (methods run: r²SCAN) used 3.5 vCPU-minutes.", "Of these, the runs added for the analysis of the band edges (methods run: r²SCAN) used 3.5 vCPU-minutes.", "A calculation may also rest on runs that weren't added for it."]}}